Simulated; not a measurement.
{"formula": "MgZn4Co6O16", "space_group": "Cm", "property": "effective masses", "method": {"name": "r²SCAN+U without spin–orbit coupling or phonons, as the bare bands' conductivity masses, averaged over each edge's carriers at 300 K", "program": "The DFT code and BoltzTraP2 26.3.1"}, "notes": ["A carrier's mass is the harmonic mean over directions.", "The distance to the next band is the least at one k-point, among the states within 0.1 eV of the edge.", "A density-of-states mass is that of one band with both spins which would hold as many carriers.", "The moments are held in their order, which a real crystal may have lost at 300 K. Another order, even of nearly the same energy, can halve or double a heavy mass.", "Values are capped at 50 mₑ. A heavier mass is only rough, and the interpolation's noise can make it far too light.", "These masses can depend strongly on the U, and with the same U two codes differed by a quarter in one of our tests. Real carriers in such a crystal may hop as small polarons, which are left out.", "Coordinates of k are in the reciprocal axes of the conventional cell.", "The remaining notes are on the crystal's structure and ground state.", "In our tests on oxides, the gap in r²SCAN with a U missed measured ones by 0.5 eV on average, and was about as often too wide as too narrow.", "r²SCAN+U can choose the wrong magnetic order, or give one to a crystal that really has none."], "caution": "Some of these results are doubtful; see the notes after them.", "structure": {"cell": {"a": 9.798, "b": 5.76, "c": 10.543, "beta": 116.06}, "sites": [["Mg", "2a", -0.0012, 0, -0.0019], ["Zn", "2a", 0.0945, 0, 0.5274], ["Zn", "2a", 0.2844, 0, 0.93], ["Zn", "2a", 0.6009, 0, 0.1381], ["Zn", "2a", 0.7284, 0, 0.4385], ["Co", "2a", 0.1513, 0, 0.269], ["Co", "2a", 0.6965, 0, 0.7445], ["Co", "4b", 0.3924, 0.2464, 0.2531], ["Co", "4b", 0.4495, 0.2436, 0.7417], ["O", "2a", 0.0679, 0, 0.8475], ["O", "2a", 0.3293, 0, 0.6475], ["O", "2a", 0.3592, 0, 0.3548], ["O", "2a", 0.4084, 0, 0.1364], ["O", "2a", 0.5795, 0, 0.8476], ["O", "2a", 0.8177, 0, 0.6419], ["O", "2a", 0.8742, 0, 0.3638], ["O", "2a", 0.9345, 0, 0.1548], ["O", "4b", 0.0655, 0.2693, 0.6465], ["O", "4b", 0.1061, 0.2262, 0.3714], ["O", "4b", 0.1757, 0.2105, 0.142], ["O", "4b", 0.3458, 0.2751, 0.8571]], "relaxed_in": "r²SCAN+U (U = 2.3 eV on Co)", "starting_structure": "a calculated one from the Alexandria database"}, "values": {"electron_mass_mₑ": 2.7, "electron_masses_by_direction_mₑ": {"along b": 1.7, "along a": 1.8, "normal to the ab plane": "over 50"}, "electron_density_of_states_mass_mₑ": 3.9, "effective_density_of_conduction_states_at_300_K_per_cm3": 1.9e+20, "conduction_bottom_at": "near k = (1, 0.34, −0.35)", "distance_to_the_next_conduction_band_of_its_spin_eV": 0.29, "distance_to_the_conduction_bottom_of_the_other_spin_eV": 0.56, "hole_mass_mₑ": 11, "hole_masses_by_direction_mₑ": {"along a": 6.9, "along b": 7.8, "normal to the ab plane": "over 50"}, "hole_density_of_states_mass_mₑ": 7.6, "effective_density_of_valence_states_at_300_K_per_cm3": 5.2e+20, "valence_top_at": "Γ", "distance_to_the_next_valence_band_of_its_spin_eV": 0.09, "distance_to_the_valence_top_of_the_other_spin_eV": 0.05}, "ground_state": {"method": "r²SCAN+U", "program": "dft", "energy_above_hull_meV_per_atom": 132, "magnetic_order": "ferromagnetic", "kind_of_order_is_decided_in_this_method": false}, "notes_on_the_results": {"notes": ["Electrons, whose edge lies at a point near k = (1, 0.34, −0.35): 1.74 mₑ along b, 1.84 along a and 4500 normal to the ab plane, with a harmonic mean of 2.69. Their density-of-states mass, that of one band with both spins which would hold as many carriers as all their valleys do, is 3.89 mₑ. At the edge's own wavevector, the next band of its spin lies 0.47 eV higher. Among the states within 0.1 eV of the edge, that vertical distance falls to about 0.29 eV. The other spin's edge lies about 0.56 eV higher.", "Holes, whose edge lies at Γ: 6.94 mₑ along a, 7.78 along b and 130 normal to the ab plane, with a harmonic mean of 10.7. Their density-of-states mass, that of one band with both spins which would hold as many carriers as all their valleys do, is 7.56 mₑ. At the edge's own wavevector, the next band of its spin lies 0.20 eV lower. Among the states within 0.1 eV of the edge, that vertical distance falls to about 0.09 eV. The other spin's edge lies about 0.05 eV lower.", "HSE06 puts the valence top at zone-boundary point k = (1, 0, −0.5), so the holes' masses may differ from these.", "The gap of these bands, 0.60 eV, is well under HSE06's, 1.46, but HSE06 can overstate the gaps of such compounds, so either may be the nearer.", "The remaining notes are on the crystal's structure and ground state.", "The magnetic order is undecided, since the lowest states are too close to rank with confidence."], "on_the_method": {"known_error": "We have no test on magnets or on bands as narrow as its holes', whose masses depend strongly on the functional and the U, and whose real carriers often hop as small polarons."}}, "run_times": {"this_property": ["r²SCAN+U single point with band energies, 6 runs (27 atoms, 196 k-points, spin-polarised): from 60 s (bands at 1 k-point) to 3.6 min (bands at 320 k-points) on 16 vCPUs (AMD EPYC), summing to 13 min.", "BoltzTraP2, band interpolation and Boltzmann transport (27 atoms, 10 bands, 333 irreducible k-points): 8 s on 4 vCPUs (AMD EPYC).", "Together these used 3.6 vCPU-hours."]}}